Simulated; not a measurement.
{"formula": "Ca3Ag4Si4", "space_group": "Immm", "property": "orbital make-up of the electronic states", "method": {"name": "r²SCAN, with Löwdin's projections of the states", "program": "our DFT code", "known_error": "In our tests on 61 crystals, our DFT code and VASP agreed within 0.05 eV on a centre and 1 point on a share nine times in ten, but another choice of orbitals often changes a share by 10 to 60% of itself, and typically moves a centre by 0.1 eV, or by 0.3 for an early metal's d and 0.7 for a metal's p."}, "notes": ["Our DFT code projects the states on free atoms' orbitals, made orthogonal by Löwdin's method, and our own script averages over energy, so counts and shares are approximate.", "A shell's centre is the mean energy of the middle 80% of its filled states, over all its element's atoms, and its marks are the means around their 10% and 90% points. Its count includes its share of the bonds, so a formally empty shell has one too.", "Energies are from the Fermi level, and states are counted down to −12 eV, or −17 for Si 3p. A shell may have gaps between its marks, so its centre is a mean and needn't be a level. Weight in a distant band can pull a mark far out, and the centre too.", "Densities of states are of both spins, and are converged to about 5%, except beside narrow peaks and in dips. Those at the Fermi level are averaged over about 0.1 eV, so beside a steep edge they take in its tail.", "The rest of the states lies in shells that aren't named, such as most elements' outer s, or in no orbital, as between the atoms. Most metals' empty p shells aren't projected on, so their neighbours' counts and shares take in part of that weight.", "The empty d shell of Ca is projected on for the shares, and not for the counts.", "The d shell of Ca is wide enough to take in part of the neighbours' states, so its weight at the Fermi level can be too high."], "structure": {"cell": {"a": 4.177, "b": 4.283, "c": 25.657}, "sites": [["Ca", "2a", 0, 0, 0], ["Ca", "4j", 0.5, 0, 0.3519], ["Ag", "4i", 0, 0, 0.2514], ["Ag", "4j", 0.5, 0, 0.0949], ["Si", "4i", 0, 0, 0.4552], ["Si", "4j", 0.5, 0, 0.1914]], "relaxed_in": "r²SCAN", "starting_structure": "a calculated one from the Alexandria database"}, "values": {"filled_shells": {"Ag 4d": {"electrons_per_atom": 9.8, "centre_eV": -5.41, "lower_mark_eV": -6.3, "upper_mark_eV": -4.2}, "Si 3p": {"electrons_per_atom": 3.6, "centre_eV": -2.51, "lower_mark_eV": -6.0, "upper_mark_eV": -0.4}}, "states_at_the_fermi_level_per_eV_per_atom": 0.42, "mean_states_per_eV_per_atom_in_ranges_from_the_fermi_level": {"−1.5 to 0 eV": 0.47, "−0.3 to 0 eV": 0.43, "0 to 0.3 eV": 0.4, "0 to 1.5 eV": 0.3}, "shares_at_the_fermi_level_percent": {"Si 3p": 54, "Ca 3d": 22, "Ag 4d": 8, "the rest": 15}, "states_at_the_fermi_level_per_eV_per_atom_of_its_element": {"Ca 3d": 0.33, "Ag 4d": 0.098, "Si 3p": 0.63}}, "ground_state": {"method": "r²SCAN", "program": "our DFT code", "energy_above_hull_meV_per_atom": 79, "magnetic_order": "none"}, "notes_on_the_results": {"notes": ["Within 1.5 eV of the Fermi level the density of states, per eV and atom and averaged over about 0.1 eV, is highest (0.56) at −0.65 eV. Within 1.5 eV of the Fermi level it is lowest (0.23) at +1.35 eV."]}, "run_times": {"this_property": ["Our DFT code, r²SCAN single point with density of states, 2 runs (11 atoms, 9×9×9 k-mesh, 16×16×16 k-mesh for the density of states): 42 to 61 s each on 16 vCPUs (AMD EPYC).", "Of these, the runs added for the analysis of the shells (methods run: r²SCAN) used 11 vCPU-minutes.", "Of these, the runs added for the analysis of the Fermi level (methods run: r²SCAN) used 16 vCPU-minutes.", "A calculation may also rest on runs that weren't added for it."]}}